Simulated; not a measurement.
{"formula": "MnSO3", "space_group": "R-3", "property": "electronic permittivity and Born charges", "method": {"name": "HSE06 perturbation theory, with the ions held, on the structure from r²SCAN+U (U = 1.7 eV on Mn), in its magnetic order", "program": "dft", "known_error": "In our tests of HSE06 on 15 magnetic insulators, beside four in which it gave no value or didn't finish, the electronic permittivity was typically 6% from the measured one, and no crystal's mean error was much over 10%, except in two compounds of Eu, whose values were 20 and 51% too high."}, "notes": ["The indices and the reflectance, at normal incidence, hold well below the gap and above the vibrations, and the polarisability is by Clausius and Mossotti's relation. A single permittivity is a mean over directions, and the single index and the reflectance follow from the mean electronic permittivity. The principal indices are listed lowest first, and the birefringence is their spread.", "Tensors have x along a and y in the plane of a and b, and a Born tensor is that of the atom at its site's listed position, with a row for each direction of the field. An element's sites are numbered in the structure's order.", "The structure's stability wasn't tested in HSE06.", "The remaining notes are on the crystal's structure and ground state.", "In our tests on oxides of divalent Mn or Ni, the gap in r²SCAN with a U was mostly too narrow, by up to 1.8 eV.", "r²SCAN+U can choose the wrong magnetic order, or give one to a crystal that really has none."], "values": {"electronic_permittivity": 3.08, "refractive_index": 1.76, "principal_refractive_indices": [1.75, 1.757, 1.757], "birefringence": 0.007, "reflectance_below_the_gap": 0.075, "electronic_polarisability_Å3_per_formula_unit": 6.33, "electronic_permittivity_tensor": [[3.09, 0, 0], [0, 3.09, 0], [0, 0, 3.06]], "born_charges_e": [{"site": "Mn", "mean": 2.53, "tensor": [[2.6, -0.08, -0.13], [0.02, 2.44, -0.12], [-0.04, 0.09, 2.54]]}, {"site": "S", "mean": 2.61, "tensor": [[3.28, 0.09, -0.12], [0.03, 2.05, -0.68], [0, -0.77, 2.49]]}, {"site": "O1", "mean": -1.69, "tensor": [[-1.82, 1.04, -0.43], [0.64, -1.91, 0.1], [-0.77, 0.69, -1.36]]}, {"site": "O2", "mean": -1.69, "tensor": [[-1.42, -0.24, 0.67], [-0.53, -1.12, 0.54], [0.58, -0.1, -2.54]]}, {"site": "O3", "mean": -1.75, "tensor": [[-1.06, -0.44, 0.27], [0.22, -3.06, 0.41], [0.22, -0.1, -1.14]]}]}, "structure": {"cell": {"a": 12.96, "c": 8.009}, "sites": [["Mn", "18f", 0.0458, 0.2704, 0.0895], ["S", "18f", 0.0148, 0.1707, 0.6951], ["O", "18f", 0.0136, 0.7335, 0.3664], ["O", "18f", 0.0343, 0.8548, 0.1243], ["O", "18f", 0.0897, 0.8488, 0.7211]], "relaxed_in": "r²SCAN+U (U = 1.7 eV on Mn)", "starting_structure": "a measured one from the Crystallography Open Database"}, "ground_state": {"method": "r²SCAN+U", "program": "dft", "energy_above_hull_meV_per_atom": 89, "magnetic_order": "antiferromagnetic"}, "run_times": {"this_property": ["HSE06 single point (60 atoms, 4 k-points, spin-polarised): 26 s on 16 vCPUs (AMD EPYC).", "HSE06 DFPT permittivity and Born charges with their ground state (60 atoms, 4 k-points, spin-polarised): 23 min on 32 vCPUs (AMD EPYC).", "Together these used 12 vCPU-hours."]}}